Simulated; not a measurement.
{"formula": "Ca8IrSn2", "space_group": "C2/m", "property": "Mössbauer parameters", "of": {"nucleus": "119Sn"}, "method": {"name": "r²SCAN", "program": "dft", "known_error": "In our tests its isomer shifts missed 27 measured ones by 0.12 mm/s on average, and its splittings were typically a quarter off, and too large for tin(II)."}, "notes": ["The parameters are for atoms at rest. Velocities are for the γ ray of 23.87 keV. The splitting has the sign of eQVzz, for the excited level's tabulated quadrupole moment Q of −132 mb (Stone, IAEA, INDC(NDS)-0833, 2021).", "The isomer shift is against CaSnO₃ or SnO₂, from the density at the nucleus by a straight line that is fitted to the measured shifts of 27 sites. How well it ranks similar crystals hasn't been tested.", "Spin–orbit coupling is left out, which can move the gradients at and beside Ir and Sn. In our tests it moved some heavy elements' by next to nothing, and Bi's in Bi₂Se₃ by over half.", "Where the asymmetry is near 1, the signs and Vzz's axis say little."], "values": {"sites": {"Sn": {"isomer_shift_mm_per_s": 1.82, "quadrupole_splitting_mm_per_s": 0.58, "Vzz_1e21_V_per_m2": -6.21, "asymmetry": 0.91, "Vzz_axis": "along b"}}}, "structure": {"cell": {"a": 18.746, "b": 5.304, "c": 7.148, "beta": 109.24}, "sites": [["Ca", "4i", 0.0954, 0, 0.4124], ["Ca", "4i", 0.1448, 0, 0.9377], ["Ca", "4i", 0.2953, 0, 0.7239], ["Ca", "4i", 0.4806, 0, 0.2027], ["Ir", "2a", 0, 0, 0], ["Sn", "4i", 0.317, 0, 0.2957]], "relaxed_in": "r²SCAN", "starting_structure": "a calculated one from the Alexandria database"}, "ground_state": {"method": "r²SCAN", "program": "dft", "energy_above_hull_meV_per_atom": 53, "magnetic_order": "none"}, "notes_on_the_results": {"notes": ["By Löwdin's projections, Sn's valence shell holds 1.46 s and 3.68 p electrons, of which the p orbital along the axis of Vzz holds 1.27 electrons, and the two across it 1.21 each on average. These counts move charge from anions to cations, so they compare only between sites with like neighbours, and to about 0.03 electron. In our tests an imbalance of under 0.2 electron followed the gradient poorly. In a few test crystals an s electron was worth about +3.6 mm/s of shift, and a p electron −0.4."]}, "run_times": {"this_property": ["r²SCAN single point with electric field gradients, 2 runs (11 atoms): 13 s (315 k-points) and 19 s (576 k-points) on 16 vCPUs (AMD EPYC).", "r²SCAN single point (11 atoms, 315 k-points): 21 s on 16 vCPUs (AMD EPYC).", "Together these used 14 vCPU-minutes."]}}